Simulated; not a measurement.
{"formula": "BiZn2VO6", "space_group": "P-1", "property": "vacancy", "of": {"defect": "Bi vacancy", "charge": 0}, "method": {"name": "r²SCAN supercell, relaxed in a fixed cell", "program": "dft", "known_error": "In 25 pure metals the vacancy's energy was 0.3 eV from the measured one on average and up to 1.1 eV off, and five vacancies other than O's in compounds with a gap were 0.2 to 1.1 eV too low; no alloy or metallic compound was checked, and of magnetic compounds only two oxides, whose O vacancies were 0.3 and 0.9 eV too high."}, "notes": ["It is in a supercell of 80 atoms that repeats every 10.5 Å.", "In the compound the chemical potential of Bi is at most its element's, and wherever it is lower, the vacancy costs less by as much.", "Only the neutral defect was calculated, though in a crystal with a gap a charged one may cost less.", "The values leave out spin–orbit coupling."], "structure": {"cell": {"a": 5.725, "b": 6.863, "c": 6.897, "alpha": 80.32, "beta": 79.11, "gamma": 80.56}, "sites": [["Bi", "2i", 0.2157, 0.2963, 0.2147], ["Zn", "2i", 0.2762, 0.9082, 0.5885], ["Zn", "2i", 0.2792, 0.3876, 0.6719], ["V", "2i", 0.2284, 0.8052, 0.1148], ["O", "2i", 0.009, 0.3131, 0.8941], ["O", "2i", 0.135, 0.6605, 0.6209], ["O", "2i", 0.1393, 0.9848, 0.279], ["O", "2i", 0.3373, 0.9058, 0.8823], ["O", "2i", 0.3581, 0.1904, 0.494], ["O", "2i", 0.4448, 0.6222, 0.1944]], "relaxed_in": "r²SCAN", "starting_structure": "a calculated one from the Materials Project"}, "values": {"formation_energy_with_its_atom_put_in_its_element_eV": 6.25, "the_same_with_no_atom_moved_eV": 8.35, "element_as": "rhombohedral Bi (space group R-3m)", "change_of_net_moment_muB": 1.0}, "ground_state": {"method": "r²SCAN", "program": "dft", "energy_above_hull_meV_per_atom": 3, "magnetic_order": "none"}, "notes_on_the_results": {"notes": ["Relaxing moves the nearest atoms: 3 O by between 0.51 Å inwards and 0.20 Å outwards. That counts only the distance from the site, and the whole move is up to 1.44 Å. The distances that shorten by 0.4 Å or more, to under 3.6 Å, are 1 O–O from 3.04 to 1.32 Å, 1 O–V from 3.89 to 3.26 Å, 1 O–Zn from 3.96 to 2.95 Å, 1 O–Zn from 3.48 to 3.02 Å, 1 O–Zn from 4.47 to 3.11 Å, 1 O–O from 3.29 to 2.85 Å and 2 more, which may include new bonds.", "The crystal's gap in r²SCAN is 3.02 eV, and the vacancy leaves 1.0 electrons in it, about 0.4 eV above the valence band, and 1.0 empty states in it, about 1.6 eV above the valence band.", "A learned potential (PET-OMat) gave DFT its first guess. It also pushed the atoms around this vacancy to look for other minima, and the lowest that it reached in that way led DFT to the form that counts. Such a search can miss a still lower one. Eight further starting structures for DFT had a new bond between two of the vacancy's anions, or one anion moved into the empty site. Those gave no clearly lower form. Also relaxed: the same site from a starting structure with bonded anions, 0.97 eV higher (its largest move is O's 1.53 Å and its shortest new contact is O–O at 1.37 Å); the same site from its first guess, 1.14 eV higher (its largest move is O's 0.38 Å); the same site from a starting structure with an anion in the empty site, 1.43 eV higher (its largest move is O's 2.51 Å, its shortest new contact is O–O at 1.41 Å and its highest filled level lies about 0.7 eV above the valence band); the same site from a starting structure with bonded anions, 1.61 eV higher; the same site from a starting structure with bonded anions, 1.65 eV higher.", "The remaining notes are on the crystal's structure and ground state.", "Without spin–orbit coupling, a wide gap in r²SCAN of an oxide of Bi is typically within about 10% of the measured edge of absorption."]}, "run_times": {"this_property": ["The learned potential PET-OMat, relaxations of a supercell with a vacancy (79 atoms, 1 defect position): 3.0 min on 16 vCPUs (AMD EPYC).", "r²SCAN relaxation in a fixed cell, 23 runs (8 k-points): from 33 s (79 atoms, 7 steps) to 5.1 min (79 atoms, spin-polarised, 8 steps) on 16 vCPUs, summing to 57 min.", "r²SCAN single point, 24 runs: from 11 s (20 atoms, 72 k-points) to 4.0 min (79 atoms, 18 k-points, spin-polarised) on 16 vCPUs, summing to 28 min.", "r²SCAN single point (20 atoms, 32 k-points): 16 s on 4 vCPUs (Intel Xeon).", "Together these used 23 vCPU-hours.", "Its runs, timed or not, include those on the perfect crystal, but not any shared ones behind its element's energy."]}}